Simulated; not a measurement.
{"formula": "Sc4Nb2In3N3", "space_group": "C2/c", "property": "relaxed structure and formation energy", "method": {"name": "r²SCAN", "program": "dft", "known_error": "On compounds other than oxides and halides in our tests, it missed measured formation enthalpies by 0.06 eV per atom and volumes by 1.6% on average. Its competing phases and elements may have used any of our builds. Put on one zero, their energies agreed within 0.13 meV per atom in nine of ten, but about one magnetic run in fifty ended in another state."}, "notes": ["A learned potential took the relaxation's first steps, and DFT finished it. No distortion of lower symmetry was looked for, except any that an order of spins or orbitals brings, so the crystal may be unstable against one.", "The hull is built from a list of measured and predicted phases of these elements, in the same method. Most of those were relaxed by a learned potential and then loosely by DFT, which in a few left the potential's cell as it was.", "In our tests the cohesive energies of 22 transition metals missed by 0.4 eV per atom on average, and a compound carries its elements' errors in proportion.", "The states at the Fermi level are averaged over about 0.1 eV.", "A label such as Sc1 counts that element's sites, in the structure's order.", "Our list of phases has no other structure of this formula, so none was compared."], "structure": {"cell": {"a": 9.715, "b": 5.651, "c": 14.728, "beta": 102.52}, "sites": [["Sc", "8f", 0.1113, 0.0803, 0.0836], ["Sc", "8f", 0.221, 0.0849, 0.4164], ["Nb", "8f", 0.0581, 0.418, 0.9265], ["In", "4e", 0, 0.8942, 0.25], ["In", "8f", 0.1567, 0.4248, 0.2497], ["N", "4c", 0.25, 0.25, 0], ["N", "8f", 0.0848, 0.2446, 0.4999]], "relaxed_in": "r²SCAN", "before_relaxation": {"source": "a calculated one from the Open Quantum Materials Database", "space_group": "C2/c", "cell": {"a": 9.745, "b": 5.656, "c": 14.784, "beta": 102.57}, "sites": [["Sc", "8f", 0.1113, 0.0806, 0.0834], ["Sc", "8f", 0.2208, 0.0852, 0.4165], ["Nb", "8f", 0.0583, 0.4172, 0.9258], ["In", "4e", 0, 0.8985, 0.25], ["In", "8f", 0.1575, 0.4258, 0.2496], ["N", "4c", 0.25, 0.25, 0], ["N", "8f", 0.0848, 0.2449, 0.5]]}}, "values": {"formation_energy_eV_per_atom": -1.184, "energy_above_hull_meV_per_atom": 47, "cohesive_energy_eV_per_atom": 5.4, "band_gap_eV": 0.0, "states_at_fermi_level_per_eV_per_atom": 0.24, "unenhanced_sommerfeld_coefficient_mJ_per_K2_per_mol_of_atoms": 0.56, "density_g_per_cm3": 6.33, "volume_Å3_per_atom": 16.44, "magnetic_order": "none", "dimensions_of_bonding": 3, "is_polar": false, "nearest_neighbours_Å": {"Nb–N": 2.16, "Sc–N": 2.19, "In–In": 3.05}, "neighbours": {"Sc1 and Sc2": "3 N at 2.19 to 2.24 Å, 4 Nb at 2.95 to 3.27 Å, 5 Sc at 3.03 to 3.28 Å and 3 In at 3.07 to 3.08 Å", "Nb": "3 N (1 at 2.16, 1 at 2.17 and 1 at 2.18 Å), 1 Nb at 2.81 Å, 8 Sc at 2.95 to 3.27 Å and 3 In at 3.09 Å", "In1 and In2": "6 In at 3.05 to 3.36 Å, 4 Sc at 3.07 to 3.08 Å and 2 Nb at 3.09 Å [anticuboctahedron]", "N1": "2 Nb at 2.16 Å and 4 Sc (2 at 2.23 and 2 at 2.24 Å) [NNb₂Sc₄ octahedron, angles 84 to 96°]", "N2": "2 Nb at 2.17 and 2.18 Å and 4 Sc at 2.19 to 2.24 Å [NNb₂Sc₄ octahedron, angles 80 to 96°]"}, "lowest_mixture_of_other_formulas": [{"formula": "ScN", "space_group": "Fm-3m", "share_of_atoms": 0.5, "formation_energy_eV_per_atom": -2.18, "structure_is_from": "the Materials Project"}, {"formula": "Nb3In", "space_group": "P4/mmm", "share_of_atoms": 0.222, "formation_energy_eV_per_atom": -0.085, "structure_is_from": "Alexandria"}, {"formula": "ScIn2", "space_group": "Cmmm", "share_of_atoms": 0.167, "formation_energy_eV_per_atom": -0.467, "structure_is_from": "the Materials Project"}, {"formula": "ScIn3", "space_group": "Pm-3m", "share_of_atoms": 0.111, "formation_energy_eV_per_atom": -0.396, "structure_is_from": "the Materials Project"}], "energy_above_that_mixture_meV_per_atom": 47}, "notes_on_the_results": {"notes": ["Through its 3 N, each Sc shares edges with 2 Sc and 1 Nb, and corners with 5 Sc (Sc–N–Sc 94 to 180°) and 4 Nb. Through its 3 N, Nb shares edges with 2 Sc and 1 Nb, and corners with 8 Sc and 1 Nb (Nb–N–Nb 180°). That count leaves out In.", "The formation energy is relative to hcp Sc (ferromagnetic in r²SCAN, unlike the real metal; the moments lower that metal by about 40 meV per Sc atom), bcc Nb, tetragonal In and N₂ molecules.", "No lower state came from starting with parallel or opposed spins."]}, "run_times": {"relaxation_and_ground_state": ["The learned potential PET-MAD, first guess at the structure, which DFT may not use (24 atoms): 12 s on 4 vCPUs (Intel Xeon).", "r²SCAN single point (24 atoms, 24 k-points, spin-polarised): 43 s on 4 vCPUs (Intel Xeon).", "r²SCAN single point, 11 runs: from 7 s (24 atoms, 96 k-points, light settings) to 68 s (48 atoms, 48 k-points, spin-polarised, light settings) on 16 vCPUs, summing to 4.5 min.", "r²SCAN relaxation (24 atoms, 96 k-points, 5 steps): 20 s on 16 vCPUs (AMD EPYC).", "r²SCAN single point with band energies (24 atoms, 120 k-points, bands at 164 k-points): 30 s on 16 vCPUs (AMD EPYC).", "Together these used 90 vCPU-minutes."]}}